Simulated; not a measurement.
{"material": "amorphous SiO₂/largely crystalline HfO₂ with an oxide layer of 50% Be and 50% Ga", "family": "dipole layers between amorphous silica and largely crystalline hafnia", "design": {"dopant": "Be", "codopant": "Ga", "share": 50}, "added_cations_1e14_per_cm2": {"Be": 3.63, "Ga": 3.63}, "method": "Learned potentials made this structure. NEP89 quenched the two films, and PET-MAD relaxed them, and then, with every mass set to 25 u, melted the middle of the stack at 5000 K, held it at 3200 K for 4.5 ps, cooled it to 1400 K in 9 ps and then to 100 K, and relaxed it. r²SCAN at 500 eV (PAW, Γ point, dipole correction) then relaxed it for up to 12 steps, towards 0.12 eV/Å. Atoms tagged 0 stayed where the potentials put them, and those tagged 2 moved as one body. The undoped stacks' and crystalline oxides' values were calculated beforehand in the DFT code, with the same PAW files. A threshold shift is the vacuum step of a blank, which is the same stack with a layer of HfO₂, less this stack's.", "check_against_measurements": "This method missed its check: for six elements, differences between mean shifts were 0.32 V off, where 0.25 was allowed and predicting no change gives 0.44. That supports a large change's direction, and not its size. The other quantities are unchecked. No measured shift was compared for Be. No measured shift was compared for Ga.", "limits": "There is no silicon channel, gate metal or fixed charge, and the layer was put at the interface by hand. The potentials have no explicit long-range electrostatics. PET-MAD's energies favour large dipoles more than r²SCAN's do, so it probably exaggerates differences between layers. The slab's free faces can set its gap. The melt's height is fixed by an assumed volume for each oxide, which the added thickness mostly repeats.", "note": "This is one small glass. Its step scatters from glass to glass by 0.6 to 1.2 V, depending on the layer, so only the mean of many is a prediction. A state's shares are as the DFT code divides it among the atoms, and another division would give other shares.", "zero_of_the_shifts": "The blank only adds HfO₂ to HfO₂, which should shift nothing, yet its vacuum step lies 0.26 ± 0.05 V from that of the stack with no layer, for an unknown cause. So the zero of these shifts is unsure by about that much, and those from the blank were mostly more negative than the measured ones.", "threshold_shift_of_all_cells_V": {"mean": 0.03, "standard_error": 0.076, "cells": 126, "mean_from_the_stack_with_no_layer": 0.293}, "r2SCAN": {"vacuum_step_hafnia_less_silica_eV": -1.211, "slab_gap_eV": 4.297, "highest_filled_state_shares": {"O": 0.95, "Si": 0.0, "Hf": 0.05, "Be": 0.0, "Ga": 0.0}, "lowest_empty_state_shares": {"O": 0.46, "Si": 0.01, "Hf": 0.47, "Be": 0.0, "Ga": 0.06}, "threshold_shift_V": -0.207, "largest_force_left_eV_per_angstrom": 0.108, "dopants": {"Be": {"effective_coordination_number": 2.83, "oxygen_bond_angstrom": 1.541, "share_of_its_oxygens_on_Si": 0.73, "share_of_its_oxygens_on_Hf": 0.27}, "Ga": {"effective_coordination_number": 4.16, "oxygen_bond_angstrom": 1.884, "share_of_its_oxygens_on_Si": 0.43, "share_of_its_oxygens_on_Hf": 0.79}}, "Si_O_Si_bridges": 39, "oxygens_on_one_Si": 18, "O_O_bonds": 0}, "structure_from_the_learned_potentials": {"cell_angstrom": [10.5, 10.5, 28.0], "elements": "O O O O O O Si O O O O O Si Si O O Si O O Si O O Si Si O O O Si O Si Si O O O O O Si O O O Si O O Si Si Si O Si Si Si Si Si O O Si Si O O O O O Si O O Si O O O O O O O Hf O Hf Hf O Hf Hf Hf O Hf O O O O O O O Hf Hf O Hf Hf O O O O Hf O O O Hf O O O O Hf O O O O O Hf O O O Hf Hf Hf O Hf O O O Hf Hf O O O O O O O O O O Hf Hf O O O Hf O O Be O O O O Ga Be Ga O O Ga O Be O O Be Ga", "tags": "110111010000111101000011111101010110011010100010111110011111100110000001211121212222122121212111212211212112111221112111122221221122122221211122111111111111111111", "positions_angstrom": [[8.804, 3.628, 11.092], [1.718, 9.852, 11.986], [5.738, 10.232, 6.208], [0.404, 2.44, 14.648], [3.86, 3.154, 11.921], [4.243, 8.913, 12.525], [6.43, 6.566, 7.437], [0.099, 5.515, 10.596], [1.25, 0.537, 7.322], [0.655, 1.933, 5.201], [3.642, 8.702, 6.647], [6.142, 5.999, 8.958], [4.703, 3.641, 10.653], [4.911, 6.456, 9.9], [10.043, 1.349, 9.009], [2.878, 9.306, 16.03], [0.728, 7.141, 7.838], [2.159, 1.766, 9.44], [9.621, 7.134, 5.291], [8.644, 1.46, 8.176], [10.139, 5.967, 7.595], [3.02, 0.403, 5.528], [4.079, 6.388, 15.649], [7.944, 0.08, 12.032], [6.167, 7.598, 13.765], [7.332, 1.368, 11.266], [10.402, 7.935, 11.732], [10.424, 3.972, 14.375], [0.461, 9.756, 5.096], [5.73, 8.265, 12.36], [0.999, 1.764, 8.358], [4.123, 5.09, 10.252], [2.16, 6.698, 7.185], [1.077, 7.512, 9.389], [4.601, 2.529, 9.471], [4.944, 6.432, 6.722], [1.363, 0.512, 5.705], [7.704, 2.517, 8.98], [6.844, 9.382, 11.905], [7.773, 0.113, 7.95], [3.69, 1.2, 9.436], [8.379, 9.39, 5.779], [5.965, 10.088, 14.96], [7.14, 9.61, 6.836], [4.124, 10.233, 6.586], [3.674, 7.267, 7.357], [3.547, 0.577, 13.562], [10.28, 2.947, 6.186], [0.943, 6.883, 10.856], [9.712, 7.268, 13.105], [3.264, 10.135, 12.151], [7.527, 2.803, 10.556], [0.166, 4.155, 12.805], [0.056, 8.493, 7.242], [9.87, 8.713, 5.789], [6.895, 0.935, 14.73], [3.355, 3.179, 14.901], [2.15, 6.723, 11.865], [6.289, 3.754, 10.951], [8.816, 8.26, 13.953], [9.446, 10.296, 11.644], [9.252, 5.818, 6.239], [8.962, 2.128, 6.724], [5.539, 7.182, 11.18], [9.682, 4.794, 11.701], [9.746, 4.379, 5.595], [3.961, 7.389, 8.952], [6.796, 8.162, 7.5], [7.65, 5.815, 6.644], [4.055, 0.388, 8.079], [0.745, 3.134, 7.501], [3.874, 0.356, 10.815], [5.206, 6.622, 21.374], [10.27, 6.398, 16.902], [1.863, 3.291, 16.382], [8.689, 4.918, 16.972], [5.205, 2.738, 22.847], [6.967, 7.599, 18.738], [3.455, 4.034, 22.477], [8.189, 10.431, 17.825], [1.706, 2.739, 22.85], [6.957, 9.285, 22.475], [10.456, 0.255, 21.089], [6.955, 2.784, 20.893], [8.393, 9.31, 16.067], [5.208, 7.99, 22.845], [5.205, 10.431, 22.899], [6.536, 9.214, 17.707], [3.454, 2.784, 20.892], [5.168, 3.3, 15.984], [3.456, 9.285, 22.475], [10.137, 0.669, 17.439], [6.953, 4.034, 22.477], [10.387, 2.456, 18.76], [1.078, 4.815, 15.223], [1.541, 3.968, 18.386], [3.456, 0.256, 21.085], [5.131, 5.201, 15.434], [8.704, 6.621, 21.375], [10.459, 8.035, 20.889], [3.836, 9.907, 18.527], [8.524, 1.462, 19.215], [10.456, 9.282, 22.476], [1.665, 1.46, 19.294], [3.457, 5.507, 21.088], [9.018, 4.496, 14.985], [5.401, 1.708, 19.183], [1.705, 6.62, 21.373], [1.273, 8.772, 17.835], [3.185, 6.072, 17.047], [8.963, 8.924, 18.744], [8.706, 7.99, 22.846], [8.705, 10.431, 22.904], [6.711, 3.303, 18.971], [3.72, 3.417, 17.46], [10.187, 3.171, 16.879], [10.457, 2.782, 20.895], [6.785, 8.144, 15.57], [10.463, 7.502, 18.691], [3.56, 1.306, 18.373], [4.847, 7.726, 16.273], [5.207, 1.371, 21.374], [3.457, 8.034, 20.89], [1.705, 5.18, 22.9], [5.205, 5.18, 22.902], [3.288, 4.985, 18.819], [1.706, 1.371, 21.377], [8.707, 2.74, 22.85], [7.992, 0.571, 13.615], [1.905, 6.675, 19.22], [8.702, 5.18, 22.903], [6.954, 5.507, 21.087], [8.688, 6.538, 19.257], [6.959, 8.035, 20.89], [1.705, 7.989, 22.844], [6.958, 0.259, 21.087], [1.707, 10.43, 22.902], [3.361, 8.155, 17.977], [10.455, 4.035, 22.479], [0.082, 10.258, 15.07], [2.063, 1.342, 16.744], [5.006, 7.113, 19.073], [8.708, 1.372, 21.378], [10.453, 5.507, 21.089], [3.112, 6.678, 14.445], [2.075, 6.768, 13.385], [7.876, 1.346, 15.996], [8.904, 5.994, 12.512], [4.679, 1.266, 16.533], [6.898, 3.715, 16.956], [4.023, 2.348, 13.448], [9.38, 9.32, 14.926], [4.13, 10.428, 15.366], [5.235, 4.536, 19.207], [0.522, 6.935, 14.072], [1.238, 10.141, 16.552], [7.419, 6.642, 16.889], [0.25, 9.586, 11.763], [5.88, 2.18, 14.314], [8.712, 3.978, 18.772], [0.531, 6.244, 15.528], [9.796, 1.432, 15.713]]}, "structure_after_r2SCAN": {"cell_angstrom": [10.5, 10.5, 28.0], "elements": "O O O O O O Si O O O O O Si Si O O Si O O Si O O Si Si O O O Si O Si Si O O O O O Si O O O Si O O Si Si Si O Si Si Si Si Si O O Si Si O O O O O Si O O Si O O O O O O O Hf O Hf Hf O Hf Hf Hf O Hf O O O O O O O Hf Hf O Hf Hf O O O O Hf O O O Hf O O O O Hf O O O O O Hf O O O Hf Hf Hf O Hf O O O Hf Hf O O O O O O O O O O Hf Hf O O O Hf O O Be O O O O Ga Be Ga O O Ga O Be O O Be Ga", "tags": "110111010000111101000011111101010110011010100010111110011111100110000001211121212222122121212111212211212112111221112111122221221122122221211122111111111111111111", "positions_angstrom": [[8.747, 3.489, 11.141], [1.61, 9.76, 11.929], [5.738, 10.232, 6.208], [0.218, 2.309, 14.648], [3.803, 3.136, 11.938], [4.127, 8.817, 12.497], [6.43, 6.566, 7.437], [-0.013, 5.425, 10.588], [1.25, 0.537, 7.322], [0.655, 1.933, 5.201], [3.642, 8.702, 6.647], [6.142, 5.999, 8.958], [4.661, 3.602, 10.672], [4.885, 6.415, 9.883], [10.041, 1.345, 9.003], [2.717, 9.176, 16.007], [0.728, 7.141, 7.838], [2.152, 1.763, 9.438], [9.621, 7.134, 5.291], [8.644, 1.46, 8.176], [10.139, 5.967, 7.595], [3.02, 0.403, 5.528], [3.92, 6.238, 15.637], [7.826, -0.008, 12.014], [6.024, 7.493, 13.766], [7.228, 1.267, 11.21], [10.304, 7.837, 11.728], [10.262, 3.848, 14.388], [0.461, 9.756, 5.096], [5.621, 8.181, 12.365], [0.999, 1.764, 8.358], [4.1, 5.041, 10.205], [2.16, 6.698, 7.185], [1.026, 7.448, 9.408], [4.59, 2.473, 9.51], [4.944, 6.432, 6.722], [1.363, 0.512, 5.705], [7.684, 2.502, 8.976], [6.718, 9.303, 11.907], [7.773, 0.113, 7.95], [3.666, 1.161, 9.447], [8.379, 9.39, 5.779], [5.816, 9.959, 14.962], [7.14, 9.61, 6.836], [4.124, 10.233, 6.586], [3.674, 7.267, 7.357], [3.412, 0.474, 13.532], [10.28, 2.947, 6.186], [0.841, 6.784, 10.857], [9.585, 7.173, 13.086], [3.152, 10.041, 12.121], [7.458, 2.724, 10.556], [0.06, 4.091, 12.836], [0.056, 8.493, 7.242], [9.87, 8.713, 5.789], [6.743, 0.803, 14.72], [3.188, 3.046, 14.894], [2.031, 6.595, 11.878], [6.246, 3.706, 10.972], [8.676, 8.178, 13.896], [9.325, 10.19, 11.628], [9.252, 5.818, 6.239], [8.962, 2.128, 6.724], [5.491, 7.09, 11.19], [9.584, 4.7, 11.709], [9.746, 4.379, 5.595], [3.961, 7.389, 8.952], [6.796, 8.162, 7.5], [7.65, 5.815, 6.644], [4.055, 0.388, 8.079], [0.745, 3.134, 7.501], [3.796, 0.284, 10.81], [5.045, 6.351, 21.382], [10.093, 6.246, 16.901], [1.72, 3.157, 16.389], [8.527, 4.736, 17.01], [5.044, 2.467, 22.855], [6.802, 7.401, 18.729], [3.295, 3.763, 22.485], [8.033, 10.231, 17.831], [1.545, 2.468, 22.858], [6.796, 9.014, 22.483], [10.295, -0.016, 21.097], [6.795, 2.514, 20.901], [8.256, 9.123, 16.073], [5.048, 7.719, 22.853], [5.045, 10.16, 22.907], [6.374, 9.032, 17.722], [3.293, 2.512, 20.9], [5.02, 3.161, 15.974], [3.295, 9.014, 22.483], [9.977, 0.502, 17.426], [6.793, 3.763, 22.485], [10.254, 2.249, 18.765], [0.911, 4.68, 15.248], [1.43, 3.751, 18.435], [3.295, -0.014, 21.093], [4.976, 5.056, 15.424], [8.543, 6.35, 21.383], [10.298, 7.764, 20.897], [3.668, 9.736, 18.501], [8.373, 1.228, 19.233], [10.295, 9.011, 22.484], [1.503, 1.207, 19.304], [3.296, 5.236, 21.096], [8.856, 4.359, 15.005], [5.246, 1.486, 19.184], [1.545, 6.35, 21.381], [1.102, 8.59, 17.819], [3.018, 5.903, 17.021], [8.792, 8.724, 18.757], [8.546, 7.718, 22.854], [8.545, 10.16, 22.912], [6.556, 3.079, 18.995], [3.595, 3.272, 17.456], [10.046, 3.03, 16.906], [10.296, 2.511, 20.903], [6.621, 7.996, 15.581], [10.306, 7.313, 18.699], [3.396, 1.142, 18.378], [4.684, 7.575, 16.269], [5.046, 1.1, 21.382], [3.296, 7.763, 20.898], [1.545, 4.909, 22.908], [5.045, 4.91, 22.91], [3.17, 4.83, 18.813], [1.545, 1.1, 21.385], [8.546, 2.469, 22.858], [7.841, 0.487, 13.593], [1.738, 6.476, 19.225], [8.541, 4.909, 22.911], [6.794, 5.236, 21.095], [8.535, 6.317, 19.245], [6.799, 7.764, 20.897], [1.545, 7.718, 22.852], [6.798, -0.012, 21.095], [1.546, 10.159, 22.91], [3.19, 7.992, 17.953], [10.294, 3.764, 22.487], [-0.077, 10.115, 15.062], [1.887, 1.206, 16.752], [4.828, 6.891, 19.039], [8.547, 1.101, 21.386], [10.293, 5.236, 21.097], [2.955, 6.54, 14.442], [1.913, 6.632, 13.395], [7.716, 1.187, 15.998], [8.78, 5.9, 12.492], [4.5, 1.123, 16.523], [6.72, 3.563, 16.991], [3.879, 2.247, 13.431], [9.23, 9.18, 14.918], [3.966, 10.301, 15.347], [5.082, 4.312, 19.275], [0.365, 6.812, 14.08], [1.073, 9.988, 16.552], [7.242, 6.474, 16.895], [0.135, 9.488, 11.739], [5.729, 2.048, 14.306], [8.551, 3.754, 18.793], [0.356, 6.107, 15.538], [9.634, 1.287, 15.713]]}, "run_times": ["melt and quench of 2 cells with the learned potential PET-MAD, 64 runs (162 atoms): 2,162 to 5,181 s each on 4 vCPUs (AMD EPYC, Intel Xeon).", "r²SCAN relaxation, 127 runs (162 atoms): 99 to 544 s each on 16 vCPUs (AMD EPYC, Intel Xeon).", "HSE06 single point, 4 runs (162 atoms): 390 to 727 s each on 16 vCPUs (AMD EPYC, Intel Xeon)."]}